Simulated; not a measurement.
{"formula": "AgSeF5", "space_group": "Cc", "property": "Seebeck coefficient against doping and temperature", "of": {"carriers": "electrons"}, "method": {"name": "Boltzmann equation at a constant relaxation time, on r²SCAN's bands with spin–orbit coupling", "program": "The DFT code and BoltzTraP2 26.3.1", "known_error": "In our only tests with gaps over 1 eV in r²SCAN, on three oxides and TiCoSb, whose gaps reach 2.2 eV, it fell short of all 14 measured coefficients, typically by a third. Our checks add no k-points between the lines that a note describes, so a value can occasionally be off by several times what they show, above all where many bands cross near an edge, as in a supercell."}, "notes": ["Each mass is that of one parabolic band with as many electrons and the same conductivity or Seebeck coefficient.", "The values without an axis are for grains of all orientations side by side. In so low a symmetry the axes are the conductivity's principal ones, which are found anew at each doping and temperature.", "While one sign of carrier conducts, the coefficient depends on how the relaxation time changes with energy, and not on its length. The second set of values has scattering in proportion to the density of states, which in doped crystals missed measurements by more, nearly always falling short, and sometimes had the wrong sign.", "The highest power factor is sought among the dopings of 10¹⁷ to 10²¹ per cm³ that give the coefficient the carriers' own sign, and leave the Fermi level within 0.5 eV of the gap.", "Doping only moves the Fermi level in the static crystal's bands, which is crude at 10²¹ per cm³. Phonon drag and polarons are left out, and whether the crystal can be so doped or so heated isn't calculated.", "The remaining notes are on the crystal's structure and ground state.", "r²SCAN puts Cu's and Ag's filled d levels too high, so such a compound's gap is typically 1 to 2 eV too narrow, and can close."], "caution": "The crystal's structure or ground state is in some doubt; see the notes after the results.", "structure": {"cell": {"a": 7.794, "b": 6.174, "c": 8.667, "beta": 104.75}, "sites": [["Ag", "4a", 0, 0.0406, 0], ["Se", "4a", 0.0019, 0.4643, 0.7516], ["F", "4a", 0.1029, 0.4163, 0.5998], ["F", "4a", 0.0905, 0.2582, 0.2556], ["F", "4a", 0.2174, 0.3666, 0.8802], ["F", "4a", 0.3134, -0.05, 0.082], ["F", "4a", 0.4385, 0.3338, 0.222]], "relaxed_in": "r²SCAN", "starting_structure": "a calculated one from the Alexandria database"}, "values": {"net_doping_per_cm3": [1e+18, 1e+19, 1e+20, 1e+21], "seebeck_coefficient_microvolt_per_K": {"300 K": [-601, -403, -213, -68], "600 K": [-692, -493, -298, -121], "900 K": [-742, -544, -346, -159]}, "seebeck_coefficient_with_scattering_by_density_of_states_microvolt_per_K": {"300 K": [-550, -352, -163, -20], "600 K": [-631, -433, -237, -59], "900 K": [-681, -483, -286, -98]}, "seebeck_coefficient_by_axis_microvolt_per_K": {"best conducting": {"300 K": [-600, -402, -212, -66], "600 K": [-686, -487, -291, -110], "900 K": [-731, -532, -335, -164]}, "second": {"300 K": [-604, -406, -216, -76], "600 K": [-699, -501, -306, -129], "900 K": [-749, -550, -353, -144]}, "third": {"300 K": [-599, -401, -210, -62], "600 K": [-690, -492, -297, -124], "900 K": [-748, -550, -353, -170]}}, "conductivity_over_relaxation_time_1e18_per_ohm_m_s": {"300 K": [0.019, 0.19, 1.9, 16], "600 K": [0.016, 0.16, 1.6, 13], "900 K": [0.012, 0.12, 1.2, 10]}, "conductivity_over_relaxation_time_by_axis_1e18_per_ohm_m_s": {"best conducting": {"300 K": [0.022, 0.22, 2.2, 18], "600 K": [0.018, 0.18, 1.8, 14], "900 K": [0.013, 0.13, 1.3, 11]}, "second": {"300 K": [0.019, 0.19, 1.8, 16], "600 K": [0.016, 0.16, 1.6, 14], "900 K": [0.013, 0.13, 1.3, 11]}, "third": {"300 K": [0.017, 0.17, 1.7, 13], "600 K": [0.014, 0.14, 1.3, 11], "900 K": [0.011, 0.11, 1.0, 8.8]}}, "fermi_level_above_the_conduction_band_bottom_eV": {"300 K": [-0.12, -0.06, 0.01, 0.13], "600 K": [-0.3, -0.18, -0.05, 0.11], "900 K": [-0.5, -0.32, -0.14, 0.06]}, "conductivity_mass_in_electron_masses": {"300 K": [1.5, 1.5, 1.5, 1.8], "600 K": [1.8, 1.8, 1.8, 2.2], "900 K": [2.3, 2.3, 2.4, 2.8]}, "seebeck_mass_in_electron_masses": {"300 K": [2.3, 2.3, 2.3, 2.3], "600 K": [2.3, 2.3, 2.3, 2.3], "900 K": [2.3, 2.3, 2.3, 2.2]}, "highest_power_factor_over_relaxation_time_1e10_W_per_m_K2_s": {"300 K": 9.8, "600 K": 20, "900 K": 26}, "doping_at_that_power_factor_per_cm3": {"300 K": 3e+20, "600 K": 5e+20, "900 K": 7e+20}, "seebeck_coefficient_at_that_power_factor_microvolt_per_K": {"300 K": -140, "600 K": -167, "900 K": -182}, "gap_of_these_bands_eV": 3.93}, "ground_state": {"method": "r²SCAN", "program": "dft", "energy_above_hull_meV_per_atom": 9, "magnetic_order": "none"}, "notes_on_the_results": {"notes": ["The bands have a gap of 3.93 eV, against a gap of 4.03 eV without spin–orbit coupling.", "Within 0.3 eV of their bottom, the conduction bands have minima at the zone-boundary point k = (0.5, 0.5, 0) (2 valleys), at the zone-boundary point k = (0, 0, 0.5) (one valley, in one spin–orbit branch, 0.25 eV higher) and at a point near k = (0.08, 0.13, 0.21) (one valley, in one spin–orbit branch, 0.29 eV higher). Here k is in the reciprocal axes of the conventional cell. Valleys with a barrier of under 15 meV between them count as one. Where the coupling parts the spins, a valley that is named for a point may lie beside it. Where two bands cross, the interpolation can make the crossing look like a valley.", "The sums count the calculated bands' states within 1.2 eV of the band edges, with BoltzTraP2's limit on the Fermi function's argument (fd._FD_XMAX) set to 60. For the second set, our script finds the mean squared velocity at each energy in bins of 0.005 meV, on up to eight randomly shifted k-meshes.", "BoltzTraP2 interpolated the bands from 1,118 k-points that symmetry leaves distinct, and misses further points near the edges by about 1 meV. The crystal's lattice planes lie up to 8.4 Å apart, so each k-point near a band edge was put on a line of 16 across the zone, at right angles to those planes. As a check, the sums were repeated with lines of half as many, and with a Fourier series that is smoother from one line to the next, each time with other random shifts. That changes the given tables of Seebeck coefficients and conductivities by 1% or less, with a coefficient's size taken as at least 86 μV/K and at most 500.", "The remaining notes are on the crystal's structure and ground state.", "The crystal's relaxation moved far from the starting structure.", "The crystal lies 9 meV per atom above another structure of this formula, one built by analogy with a form of TlTeF₅, in space group Pnma."]}, "run_times": {"this_property": ["r²SCAN+SOC single point with band energies, 2 runs (14 atoms, 48 k-points): 33 s (bands at 61 k-points) and 63 s (bands at 157 k-points) on 16 vCPUs (AMD EPYC).", "r²SCAN+SOC single point with band energies, 4 runs (14 atoms, 48 k-points): from 1.7 min (bands at 234 k-points) to 4.3 min (bands at 235 k-points) on 16 vCPUs (Intel Xeon), summing to 12 min.", "BoltzTraP2, band interpolation and Boltzmann transport, 3 runs (14 atoms, 28 bands): from 37 s to 59 s (both of those: 1,118 irreducible k-points) on 4 vCPUs (AMD EPYC), summing to 2.4 min.", "BoltzTraP2, band interpolation and search for valleys (14 atoms, 28 bands, 186 irreducible k-points): 2 s on 4 vCPUs (Intel Xeon).", "Together these used 3.8 vCPU-hours."]}}